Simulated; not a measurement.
{"formula": "Ba2SrTeO6", "space_group": "C2/m", "property": "Bader charges", "method": {"name": "r²SCAN, with Bader's analysis of the density", "program": "our DFT code", "known_error": "In our tests on over 100 crystals, our DFT code's and VASP's mean charges of an element differed by 0.01 e in the median, and by about 0.3 e at most, in perchlorates, where our DFT code's match a calculation with all the electrons."}, "notes": ["A Bader charge is not an oxidation state: in a salt it's usually smaller, and in an alloy it also counts how the atoms share the space.", "Our own script averages the atoms' charges, and gives any maximum of the density on a bond between two like atoms of a non-metal or metalloid to those atoms.", "The values leave out spin–orbit coupling.", "The remaining notes are on the crystal's structure and ground state.", "The gap in r²SCAN is typically 20 to 30% too narrow, by our tests."], "structure": {"cell": {"a": 10.499, "b": 6.054, "c": 6.127, "beta": 125.22}, "sites": [["Ba", "4i", 0.2482, 0, 0.7448], ["Sr", "2a", 0, 0, 0], ["Te", "2d", 0, 0.5, 0.5], ["O", "4i", 0.2786, 0, 0.2214], ["O", "8j", 0.0307, 0.2746, 0.3108]], "relaxed_in": "r²SCAN", "starting_structure": "a calculated one from the Open Quantum Materials Database"}, "values": {"mean_charges_e": {"Ba": 1.6, "Sr": 1.6, "Te": 3.41, "O": -1.37}, "mean_basin_volumes_Å3": {"Ba": 24.0, "Sr": 15.2, "Te": 8.4, "O": 14.6}}, "ground_state": {"method": "r²SCAN", "program": "our DFT code", "energy_above_hull_meV_per_atom": 0, "magnetic_order": "none"}, "run_times": {"this_property": ["Our DFT code, r²SCAN single point with Bader charges (10 atoms, 6×6×6 k-mesh): 15 s on 4 vCPUs (AMD EPYC)."]}}